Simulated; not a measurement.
{"formula": "BaAu2As4", "space_group": "Fddd", "property": "electric field gradients and quadrupole couplings", "method": {"name": "r²SCAN+rVV10", "program": "dft", "known_error": "These runs use's own PAW data, which differ from the ground state's."}, "notes": ["The gradients are for atoms at rest. Vzz is the tensor's principal value of largest size. A coupling is the size of eQVzz/h, for the isotope's tabulated quadrupole moment Q (Stone, IAEA, INDC(NDS)-0833, 2021).", "Spin–orbit coupling is left out, which can move the gradients at and beside Au. In our tests it moved some heavy elements' by next to nothing, and Bi's in Bi₂Se₃ by over half."], "caution": "The crystal's structure or ground state is in some doubt; see the notes after the results.", "values": {"sites": {"Ba": {"Vzz_1e21_V_per_m2": -3.93, "asymmetry": 0.34, "isotope": "137Ba", "quadrupole_coupling_size_MHz": 22.4, "highest_NQR_line_MHz": 11.4}, "Au": {"Vzz_1e21_V_per_m2": -63.2, "asymmetry": 0.04, "Vzz_axis": "towards a neighbouring As", "isotope": "197Au", "quadrupole_coupling_size_MHz": 836, "highest_NQR_line_MHz": 418}, "As": {"Vzz_1e21_V_per_m2": -16.8, "asymmetry": 0.55, "isotope": "75As", "quadrupole_coupling_size_MHz": 127, "highest_NQR_line_MHz": 66.3}}}, "structure": {"origin_choice": 2, "cell": {"a": 6.752, "b": 9.233, "c": 22.388}, "sites": [["Ba", "8a", 0.125, 0.125, 0.125], ["Au", "16g", 0.125, 0.125, 0.291], ["As", "32h", 0.0563, 0.0023, 0.5519]], "relaxed_in": "r²SCAN+rVV10", "starting_structure": "a calculated one, made by putting other elements into a structure from the Materials Project or the Crystallography Open Database and relaxing it with the learned potential PET-OMat"}, "ground_state": {"method": "r²SCAN+rVV10", "program": "dft", "energy_above_hull_meV_per_atom": 0, "magnetic_order": "none"}, "notes_on_the_results": {"notes": ["Among the atoms of Au, Vzz lies along 2 different directions.", "By Löwdin's projections in the DFT code, Au's d orbitals hold 9.66 electrons, and dxy + dx²−y² − (dxz + dyz)/2 − dz² is +0.18, with z along the axis of Vzz. These counts move charge from anions to cations, so they compare only between sites with like neighbours, and to about 0.03 electron. A positive imbalance makes Vzz more positive, but uneven p orbitals, which aren't counted, often outweigh it.", "The gradient at Au is less sure than the known error says. Those of linear gold(I) were 11 to 38% too small, and those of square-planar gold(III) up to 1.9 mm/s off, most of all where the measured one is near zero.", "The remaining notes are on the crystal's structure and ground state.", "In r²SCAN+rVV10, a gap as narrow as this crystal's is often half the real one, or less."]}, "run_times": {"this_property": ["r²SCAN+rVV10 single point with electric field gradients (14 atoms, 135 k-points): 66 s on 4 vCPUs (Intel Xeon).", "r²SCAN+rVV10 single point (14 atoms, 135 k-points): 16 s on 16 vCPUs (AMD EPYC).", "Together these used 8.7 vCPU-minutes."]}}